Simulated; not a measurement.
{"formula": "BaAu2F8", "space_group": "I422", "property": "elastic stiffness", "method": {"name": "r²SCAN, from the stresses under strains of about 1% with the atoms relaxed, at 0 K", "program": "dft", "known_error": "In our tests of r²SCAN on semiconductors and insulators without moments, the bulk modulus was typically 6% from the measured one (167 crystals), and the shear modulus 4%, mostly too high (57)."}, "notes": ["The constants are the independent ones, in Voigt's notation, with x along a and y in the plane of a and b.", "The first three moduli are a polycrystal's, as Hill's means of Reuss's and Voigt's bounds, and they give the sound speeds and the Debye temperature. The hydrostatic bulk modulus is a single crystal's, in the limit of zero pressure. The minimum conductivity is Cahill's estimate of what vibrations alone would carry in the same solid fully disordered, at high temperature, and isn't the crystal's.", "An elastically stable crystal can still have unstable vibrations.", "The values leave out spin–orbit coupling.", "The remaining notes are on the crystal's structure and ground state.", "In our tests on compounds of Rh, Ir, Pd, Pt or Au with oxygen or a halogen, the gap in r²SCAN was typically 30 to 50% narrower than HSE06's, which may itself be too wide.", "With spin–orbit coupling a gap in r²SCAN is usually too narrow, so it needn't be nearer the real one than the gap without."], "caution": "The crystal's structure or ground state is in some doubt; see the notes after the results.", "structure": {"cell": {"a": 5.823, "c": 11.927}, "sites": [["Ba", "2a", 0, 0, 0], ["Au", "4d", 0, 0.5, 0.25], ["F", "16k", 0.163, 0.3303, 0.8643]], "relaxed_in": "r²SCAN", "starting_structure": "a calculated one from the Alexandria database"}, "values": {"bulk_modulus_GPa": 26.8, "shear_modulus_GPa": 9.6, "young_modulus_GPa": 25.7, "poisson_ratio": 0.34, "elastically_stable": true, "elastic_constants_GPa": {"C11": 31.2, "C12": 20.5, "C13": 23.9, "C33": 52.8, "C44": 11.5, "C66": 11.8}, "density_g_per_cm3": 5.61, "hydrostatic_bulk_modulus_GPa": 25.7, "bulk_modulus_bounds_GPa": [25.7, 28.0], "shear_modulus_bounds_GPa": [9.1, 10.1], "universal_anisotropy_index": 0.66, "bulk_over_shear_modulus": 2.81, "young_moduli_along_x_y_z_GPa": [15.8, 15.8, 30.7], "linear_compressibilities_along_x_y_z_per_TPa": [18.2, 18.2, 2.46], "longitudinal_sound_speed_km_per_s": 2.66, "transverse_sound_speed_km_per_s": 1.31, "mean_sound_speed_km_per_s": 1.47, "debye_temperature_K": 165, "minimum_lattice_thermal_conductivity_W_per_m_K": 0.42}, "ground_state": {"method": "r²SCAN", "program": "dft", "energy_above_hull_meV_per_atom": 23, "magnetic_order": "none"}, "notes_on_the_results": {"notes": ["The remaining notes are on the crystal's structure and ground state.", "The crystal lies 23 meV per atom above another structure of this formula, a measured one (COD 1510360) in space group I-4."]}, "run_times": {"this_property": ["r²SCAN relaxation in a fixed cell for the elastic constants, 4 runs (11 atoms, 5×5×5 k-mesh, 4 steps): 11 to 14 s each on 16 vCPUs (AMD EPYC), summing to 50 s.", "r²SCAN relaxation in a fixed cell for the elastic constants (11 atoms, 5×5×5 k-mesh, 2 steps): 14 s on 4 vCPUs (AMD EPYC).", "Together these used 14 vCPU-minutes."]}}